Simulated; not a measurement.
{"formula": "CoO", "space_group": "R-3m", "property": "relaxed structure and ground state", "method": {"name": "revPBE", "program": "dft", "in_general": "The crystal is relaxed with density functional theory in a plane-wave PAW code, using revPBE, a GGA functional, with spin. DFT starts from a learned potential's guess (PET-MAD or PET-OMat) where that lies near the starting structure, and from the starting structure too where the guess goes far. A few collinear magnetic orders are tried wherever a moment survives, and the relaxation keeps the starting symmetry unless such an order lowers it. All this is at 0 K, for perfectly ordered crystals, without zero-point energy, spin–orbit coupling, a Hubbard U or long-range dispersion forces.", "caveats": ["The ground state's runs didn't search the filling of the open d or f shell, so a state of lower energy, perhaps with a gap, may have been missed."]}, "structure": {"cell": {"a": 2.858, "c": 8.031}, "sites": [["Co", "3a", 0, 0, 0], ["O", "3b", 0, 0, 0.5]], "relaxed_in": "revPBE", "starting_structure": "a measured one from the Crystallography Open Database", "before_relaxation": {"space_group": "Fm-3m", "cell": {"a": 4.263}, "sites": [["Co", "4a", 0, 0, 0], ["O", "4b", 0.5, 0.5, 0.5]]}}, "values": {"volume_Å3_per_atom": 9.47, "density_g_per_cm3": 6.57, "formation_energy_eV_per_atom": -0.497, "band_gap_eV": 0.0, "magnetic_order": "antiferromagnetic", "net_spin_moment_μB_per_formula_unit": 0.0, "largest_atomic_spin_moment_μB": 2.38}, "measured": ["Measured at an unlisted temperature, in space group Fm-3m: a = 4.263 Å (Sasaki et al., Proceedings of the Japan Academy Series B, 1979; COD 1533087). The relaxed volume is 2.2% smaller. The relaxed crystal is less symmetric than the measured one: its cell's shape differs by strains of up to 9.2%."], "notes_on_the_results": {"notes": ["Relaxed CoO: space group R-3m, 2 atoms in the primitive cell, 9.47 Å³ per atom, 6.57 g/cm³", "The crystal began in space group Fm-3m with 2 atoms in the primitive cell, and lost some of that symmetry.", "Neighbours: Co has 6 O at 2.12 Å [CoO₆ octahedron, angles 85 to 95°]. O has 6 Co at 2.12 Å. The shortest Co–Co distance is 2.86 Å.", "Formation energy: −0.497 eV per atom, from ferromagnetic hcp Co (space group P6_3/mmc) and O₂ molecules.", "Magnetism: antiferromagnetic, with no net moment. Spins are parallel out to 2.86 Å, and opposed in all of the Co–Co pairs at 3.14 Å and in all at 4.25 Å. The spins form alternating (001) layers, 2.7 Å apart. In the usual cubic axes of the undistorted crystal, they are (111) layers. The pairs that O bridges at over 140° are Co–O–Co at 4.25 Å (180°), all opposed. The moments within atomic spheres, whose radii are about 0.4 of each atom's shortest bond and so grow with it, are Co ±2.38 μB.", "This is the lowest state found from 16 collinear starts. On the structure to which parallel spins first relaxed, rougher runs with fewer k-points give the states these energies in meV per Co, by the share of Co–Co pairs that are opposed: this order (half at 3.03 Å and all at 4.28 Å), −151; 1/3 at 3.03 Å and 1/3 at 4.28 Å, −10.5; parallel, 0; 2/3 at 3.03 Å and 1/3 at 4.28 Å, +8.4. With each relaxed and with the full k-points, this state lies 188 meV per Co below parallel spins. The list leaves out further states, from +62 up.", "Parallel spins gain 13.7 meV per Co when they are relaxed from bonds that are long and short in turn from ion to ion, which the starting symmetry forbids. The comparison of the orders is with that state, and so holds a change of structure, and perhaps of the orbitals' filling, that the list's differences don't.", "Band gap (revPBE): none, so it is a metal. The density of states at the Fermi level, averaged over about 0.1 eV, is 1.02 per eV per atom."]}, "run_times": {"this_calculation": ["revPBE single point, 23 runs: from 1 s (2 atoms, 432 k-points, spin-polarised) to 25 s (4 atoms, 256 k-points, spin-polarised) on 4 vCPUs (Intel Xeon), summing to 2.0 min.", "revPBE relaxation, 5 runs (spin-polarised): from 9 s (2 atoms, 17×17×17 k-mesh, 5 steps) to 80 s (4 atoms, 1,323 k-points, 9 steps) on 4 vCPUs (Intel Xeon), summing to 2.4 min.", "revPBE relaxation, 4 runs (4 atoms, spin-polarised): from 20 s (6,250 k-points, 4 steps) to 3.4 min (5,324 k-points, 7 steps) on 16 vCPUs (Intel Xeon), summing to 5.9 min.", "revPBE single point with band energies (4 atoms, 6,250 k-points, bands at 540 k-points, spin-polarised): 31 s on 16 vCPUs (Intel Xeon).", "Together these used 2.0 vCPU-hours."]}}